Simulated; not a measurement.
{"material": "amorphous Ge₂₅S₄₈Te₂₇", "nominal_atomic_percent": {"Ge": 25.0, "S": 48.0, "Te": 27.0}, "how_its_cells_were_made": "A learned potential (a NEP) cooled 6 melts of about 100 atoms (starting temperature 1200 K) at 0.7 K/ps, under 0.3 GPa, and another, PET-MAD, annealed them. VASP, in r²SCAN+rVV10 without spin, then relaxed each glass's atoms and volume at 0 K. The melts were cooled under a load, which was chosen to bring six trial glasses near their measured densities. So fast a quench leaves more disorder than a real glass has, and the composition may really crystallise or unmix.", "cell": "Number 1 of 6. One cell's values scatter about the glass's.", "atoms_in_the_cell": {"Ge": 25, "S": 48, "Te": 27}, "structure": {"method": "A learned potential's quench, last relaxed in r²SCAN+rVV10 by our DFT code.", "cubic_cell_side_angstrom": 14.587, "positions_angstrom": {"Ge": [[7.85, 8.45, 8.28], [11.33, 5.34, 3.61], [0.7, 2.36, 6.51], [6.83, 11.57, 2.31], [13.86, 3.12, 8.98], [3.27, 4.04, 4.4], [12.98, 14.48, 5.45], [4.6, 11.49, 14.03], [8.67, 9.01, 5.18], [8.6, 3.19, 0.49], [1.68, 6.18, 2.16], [11.06, 4.69, 10.37], [7.68, 7.51, 11.06], [13.06, 7.69, 3.26], [0.56, 11.84, 6.43], [8.2, 5.3, 12.13], [9.23, 11.53, 7.39], [5.92, 3.94, 13.9], [14.19, 6.35, 9.67], [10.36, 9.85, 2.27], [4.33, 13.73, 1.99], [9.7, 2.89, 3.84], [10.09, 0.27, 6.01], [1.23, 9.0, 7.94], [4.42, 2.07, 1.73]], "S": [[0.52, 1.31, 8.49], [0.09, 12.07, 8.64], [8.42, 7.24, 6.5], [3.41, 9.47, 8.02], [10.38, 10.23, 6.0], [12.06, 6.21, 9.03], [8.82, 1.67, 2.18], [3.84, 3.43, 0.03], [12.49, 9.86, 3.01], [0.67, 7.8, 3.38], [2.86, 2.81, 6.25], [2.85, 0.72, 2.59], [6.96, 9.2, 12.48], [10.5, 11.85, 9.19], [0.81, 6.83, 7.84], [12.18, 6.76, 5.1], [6.17, 7.53, 9.35], [7.32, 2.22, 13.51], [13.52, 12.38, 5.03], [9.12, 5.03, 3.68], [14.54, 10.14, 9.41], [7.17, 4.83, 0.99], [9.4, 8.48, 9.86], [0.42, 4.4, 10.39], [0.14, 1.07, 4.79], [0.59, 9.7, 5.92], [6.69, 11.92, 0.12], [11.88, 2.63, 9.86], [7.25, 10.57, 7.79], [5.17, 3.22, 3.48], [8.94, 2.17, 5.82], [11.21, 0.0, 4.09], [1.46, 4.1, 3.06], [13.8, 3.97, 6.91], [6.59, 9.93, 4.93], [5.59, 12.92, 3.63], [9.26, 8.15, 3.19], [0.14, 7.8, 11.25], [5.78, 5.08, 12.05], [4.58, 12.86, 12.22], [8.93, 4.67, 9.9], [11.91, 3.2, 3.78], [6.2, 9.53, 2.95], [11.89, 0.24, 7.36], [12.19, 6.29, 1.76], [3.14, 12.11, 1.0], [8.45, 13.43, 6.43], [5.68, 0.45, 0.81]], "Te": [[12.62, 8.55, 12.44], [2.8, 13.17, 6.33], [4.07, 9.01, 13.39], [3.05, 13.3, 9.08], [9.28, 12.15, 2.86], [11.11, 3.25, 14.38], [7.92, 8.19, 14.44], [1.07, 6.42, 14.23], [1.12, 12.81, 12.09], [4.02, 6.4, 5.11], [11.58, 5.44, 12.82], [3.03, 0.17, 12.75], [6.17, 1.62, 10.04], [12.0, 13.98, 0.73], [4.11, 6.96, 2.43], [3.71, 10.66, 10.07], [8.81, 0.95, 10.2], [5.57, 14.24, 8.22], [12.69, 11.32, 11.95], [8.9, 11.37, 10.98], [13.71, 0.09, 11.62], [14.33, 0.68, 1.12], [1.43, 9.11, 14.37], [10.21, 9.8, 14.23], [9.17, 13.82, 12.26], [0.24, 1.97, 13.24], [13.01, 11.52, 0.12]]}}, "density": {"method": "The volume that VASP's r²SCAN+rVV10 gave after the learned potential's quench.", "known_error": "It was about 4% under the measured density in 32 chalcogenide glasses and films.", "g_per_cm3": 3.64}, "thermal_conductivity": {"method": "Calculated by the harmonic theory of Allen and Feldman, in r²SCAN+rVV10 without spin, by our plane-wave PAW DFT code. That relaxed the cell's atoms again at its volume, to 0.003 eV/Å, and found its force constants by perturbation theory, at 300 eV and Γ. They were interpolated to 4×4×4 wavevectors, with the long-ranged forces of the Born charges. A mode's diffusivity sums its couplings to the others by the heat flux, and we gave that sum's delta function a Gaussian's standard deviation of 0.5 meV, which is four spacings of the lower half of the modes. The modes have Bose–Einstein statistics, and the structure is frozen at every temperature. Anharmonicity, the long free paths of sound waves, any electrons' heat and a film's interfaces are left out.", "known_error": "It usually reads low, and it failed its check on changes. For about 35 chalcogenide glasses and films at room temperature, it gave a median of about 0.75 of the measured value, and 0.6 to 1.15 for eight in ten. Most bulk selenides read about 0.7, as did Ge₂Sb₂Te₅, the best-measured film, while one laboratory's films and two Te-rich glasses mostly read high. It followed the changes among bulk Ge–Ga–Se glasses, but among like tellurides it did worse than assuming none. Other temperatures are unchecked, and many such glasses soften or crystallise below 600 K.", "at_300_k_w_per_m_k": 0.147, "along_x_y_and_z_at_300_k_w_per_m_k": [0.128, 0.174, 0.139], "by_temperature_w_per_m_k": {"100 K": 0.124, "150 K": 0.136, "200 K": 0.141, "250 K": 0.145, "300 K": 0.147, "400 K": 0.149, "500 K": 0.15, "600 K": 0.151}}, "dielectric_response": {"method": "Perturbation theory in r²SCAN+rVV10 by our DFT code, on one shifted k-point, with the ions' part from the harmonic modes at Γ. One soft mode can dominate that part in a cell.", "known_error": "These weren't checked against measurements, and defect levels in a quenched cell's gap can inflate them. In 99 chalcogenide cells the electronic constant was a median 6% above that of a method in VASP, and the static one 9%. In this cell, the program warned that the k-points may be too few for this response.", "electronic_dielectric_constant": 6.26, "static_dielectric_constant": 9.32, "mean_born_charges_e": {"Ge": 2.51, "S": -1.41, "Te": 0.19}}, "run_times": ["r²SCAN+rVV10 relaxation, perturbation theory with a field and Allen–Feldman sums in our DFT code (100 atoms): 735 s on 16 vCPUs (AMD EPYC)."]}